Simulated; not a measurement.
{"formula": "Pd9Au2Bi4", "space_group": "P-3m1", "property": "Mössbauer parameters", "of": {"nucleus": "197Au"}, "method": {"name": "r²SCAN", "program": "dft", "known_error": "Those of linear gold(I) were 11 to 38% too small, and those of square-planar gold(III) up to 1.9 mm/s off, most of all where the measured one is near zero."}, "notes": ["Spin–orbit coupling is left out, which can move the gradients at and beside Au and Bi. In our tests it moved some heavy elements' by next to nothing, and Bi's in Bi₂Se₃ by over half."], "values": {"sites": {"Au": {"isomer_shift_mm_per_s": null, "quadrupole_splitting_mm_per_s": -0.83, "Vzz_1e21_V_per_m2": -7.81, "asymmetry": 0, "Vzz_axis": "along c (towards a neighbouring Pd)"}}}, "structure": {"cell": {"a": 4.647, "c": 14.721}, "sites": [["Pd", "1a", 0, 0, 0], ["Pd", "2c", 0, 0, 0.1979], ["Pd", "2c", 0, 0, 0.4026], ["Pd", "2d", "1/3", "2/3", 0.074], ["Pd", "2d", "1/3", "2/3", 0.4612], ["Au", "2d", "1/3", "2/3", 0.2661], ["Bi", "2d", "1/3", "2/3", 0.6427], ["Bi", "2d", "1/3", "2/3", 0.8845]], "relaxed_in": "r²SCAN", "starting_structure": "a calculated one from the Alexandria database"}, "ground_state": {"method": "r²SCAN", "program": "dft", "energy_above_hull_meV_per_atom": 58, "magnetic_order": "none"}, "notes_on_the_results": {"notes": ["The parameters are for atoms at rest. Velocities are for the γ ray of 77.3 keV. The splitting has the sign of eQVzz, for the ground level's tabulated quadrupole moment Q of +547 mb (Stone, IAEA, INDC(NDS)-0833, 2021).", "At Au the isomer shift comes out as +1.54 mm/s.", "By Löwdin's projections in the DFT code, Au's d orbitals hold 9.73 electrons, and dxy + dx²−y² − (dxz + dyz)/2 − dz² is −0.01, with z along the axis of Vzz. These counts move charge from anions to cations, so they compare only between sites with like neighbours, and to about 0.03 electron. A positive imbalance makes Vzz more positive, but uneven p orbitals, which aren't counted, often outweigh it.", "The isomer shift is against a source in Pt, from the density at the nucleus by a straight line that is fitted to the measured shifts of 12 sites. It misses those by nearly a fifth of their range, so the shift isn't given as a value."]}, "run_times": {"this_property": ["r²SCAN single point with electric field gradients (15 atoms, 960 k-points): 2.4 min on 4 vCPUs (Intel Xeon).", "r²SCAN single point with electric field gradients on a coarser k-mesh as a check (15 atoms, 432 k-points): 34 s on 4 vCPUs (Intel Xeon).", "r²SCAN single point (15 atoms, 432 k-points): 23 s on 16 vCPUs (Intel Xeon).", "Together these used 18 vCPU-minutes."]}}